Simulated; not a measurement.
{"formula": "ZrTi", "space_group": "Amm2", "property": "orbital make-up of the electronic states", "method": {"name": "r²SCAN, with Löwdin's projections of the states", "program": "our DFT code", "known_error": "In our tests on 61 crystals, our DFT code and VASP agreed within 0.05 eV on a centre and 1 point on a share nine times in ten, but another choice of orbitals often changes a share by 10 to 60% of itself, and typically moves a centre by 0.1 eV, or by 0.3 for an early metal's d and 0.7 for a metal's p."}, "notes": ["Our DFT code projects the states on free atoms' orbitals, made orthogonal by Löwdin's method, and our own script averages over energy, so counts and shares are approximate.", "A shell's centre is the mean energy of the middle 80% of its filled states, over all its element's atoms, and its marks are the means around their 10% and 90% points. Its count includes its share of the bonds, so a formally empty shell has one too.", "Energies are from the Fermi level, and states are counted down to −17 eV. A shell may have gaps between its marks, so its centre is a mean and needn't be a level. Weight in a distant band can pull a mark far out, and the centre too.", "Densities of states are of both spins, and are converged to about 5%, except beside narrow peaks and in dips. Those at the Fermi level are averaged over about 0.1 eV, so beside a steep edge they take in its tail.", "The rest of the states lies in shells that aren't named, such as most elements' outer s, or in no orbital, as between the atoms. Most metals' empty p shells aren't projected on, so their neighbours' counts and shares take in part of that weight."], "structure": {"cell": {"a": 4.81, "b": 15.959, "c": 5.312}, "sites": [["Zr", "2a", 0, 0, 0], ["Zr", "4d", 0, 0.1936, 0.0351], ["Zr", "4e", 0.5, 0.1883, 0.6546], ["Ti", "2b", 0.5, 0, 0.6532], ["Ti", "4d", 0, 0.0911, 0.5006], ["Ti", "4e", 0.5, 0.0937, 0.1825]], "relaxed_in": "r²SCAN", "starting_structure": "a calculated one from the Open Quantum Materials Database"}, "values": {"filled_shells": {"Zr 4d": {"electrons_per_atom": 3.2, "centre_eV": -1.57, "lower_mark_eV": -2.8, "upper_mark_eV": -0.5}, "Ti 3d": {"electrons_per_atom": 2.9, "centre_eV": -1.32, "lower_mark_eV": -2.6, "upper_mark_eV": -0.4}}, "states_at_the_fermi_level_per_eV_per_atom": 0.82, "mean_states_per_eV_per_atom_in_ranges_from_the_fermi_level": {"−1.5 to 0 eV": 1.21, "−0.3 to 0 eV": 0.57, "0 to 0.3 eV": 1.25, "0 to 1.5 eV": 1.7}, "shares_at_the_fermi_level_percent": {"Ti 3d": 47, "Zr 4d": 43, "the rest": 10}, "states_at_the_fermi_level_per_eV_per_atom_of_its_element": {"Zr 4d": 0.7, "Ti 3d": 0.77}}, "ground_state": {"method": "r²SCAN", "program": "our DFT code", "energy_above_hull_meV_per_atom": 45, "magnetic_order": "none"}, "notes_on_the_results": {"notes": ["Within 1.5 eV of the Fermi level the density of states, per eV and atom and averaged over about 0.1 eV, is highest (2.08) at +0.70 eV. Within 1.5 eV of the Fermi level it is lowest (0.54) at −0.15 eV."]}, "run_times": {"this_property": ["Our DFT code, r²SCAN single point with density of states (10 atoms, 392 k-points, 2,366-point k-mesh for the density of states): 83 s on 16 vCPUs (AMD EPYC)."]}}